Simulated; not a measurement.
{"formula": "Ag5Sb", "space_group": "Cmmm", "property": "optical response and colour of a metal", "method": {"name": "r²SCAN", "program": "dft", "known_error": "In our tests on 21 metals, its reflectance near 633 nm missed the measured one by 4 percentage points in the median, but by 19 to 28 in copper, TiN and AuAl₂, and in an earlier test by 38 in VN."}, "notes": ["The spectrum is that of independent particles, without local fields or spin–orbit coupling. The free electrons' damping isn't calculated, but taken as 0.1 eV. The transitions between bands are smeared by 0.1 eV, and their lifetimes, which would smooth peaks and dips, are left out.", "A reflectance is a flat surface's at normal incidence, and the colour is that of its mirror reflection in daylight. They and ε are means over polarisations. The film is free-standing and has that mean ε, and the sunlight is AM1.5G. The sphere is far smaller than the wavelength, and a value for a range is a mean over photon energy.", "r²SCAN puts the filled d bands of Ag too high, so any transitions from them begin too low, in a true metal by some tenths of an eV.", "The lowest plasmon is taken as the first energy at which ε₁ rises through zero with an ε₂ under 2, or under 5 if that zero is sharp."], "values": {"unscreened_plasma_energy_of_free_electrons_eV": 6.35, "least_unscreened_plasma_energy_over_polarisations_eV": 5.95, "polarisation_of_plasmon_and_onset": "along a", "lowest_plasmon_eV": null, "interband_onset_eV": null, "reflectance_percent": {"450 nm": 58, "550 nm": 64, "633 nm": 63, "650 nm": 64}, "permittivity_at_633_nm": {"ε1": -8.6, "ε2": 15}, "interband_ε2": {"0.5 eV": 68, "0.75 eV": 35, "1 eV": 28, "1.25 eV": 24, "1.5 eV": 18, "2 eV": 15, "3 eV": 9.6, "5 eV": 4.9}, "plasmonic_quality_−ε1/ε2_at_633_nm": 0.57, "colour_CIELAB": {"L*": 83, "a*": -1, "b*": 4, "C*": 4}, "sunlight_absorbed_by_an_opaque_piece_percent": 30, "daylight_through_a_10_nm_film_percent": 28, "width_of_hyperbolic_range_eV": 0.0, "absorption_of_a_small_sphere_in_water_um2_per_um3": {"400 to 700 nm": 21, "700 to 1350 nm": 4.4}, "mean_interband_ε2_from_800_to_2500_nm": 31}, "structure": {"cell": {"a": 4.179, "b": 12.781, "c": 4.188}, "sites": [["Ag", "2a", 0, 0, 0], ["Ag", "4i", 0, 0.3279, 0], ["Ag", "4j", 0, 0.1703, 0.5], ["Sb", "2c", 0.5, 0, 0.5]], "relaxed_in": "r²SCAN", "starting_structure": "a calculated one from the Alexandria database"}, "ground_state": {"method": "r²SCAN", "program": "dft", "energy_above_hull_meV_per_atom": 37, "magnetic_order": "none"}, "notes_on_the_results": {"notes": ["The free electrons' plasma energy is 6.35 eV (6.8 along a, 6.3 along b and 6.0 along c). The plasmon is given for light polarised along a, where the crystal conducts best. That polarisation's ε₁ first rises through zero at 8.14 eV, but with an ε₂ of 2.4 that is too damped to count as a plasmon. With such a loss a zero counts only if its width is under a fifth of its energy, and this one's width is more than that energy. That polarisation has no plasmon up to 22 eV.", "For light polarised along a, the ε₂ of the transitions between bands is already over 1 at 0.3 eV, the lowest energy that is looked at, so no onset is given.", "At 633 nm, depending on the polarisation, it reflects 62% along a, 67% along b and 61% along c, a contrast of 6 points.", "The absorption of a small sphere of it in water has no strong, clear peak between 0.5 and 5 eV, but rises to 87 μm² per μm³ by 5 eV. The sphere's plasmon needs ε₁ near −3.5 and a small ε₂."]}, "run_times": {"this_property": ["r²SCAN single point with independent-particle optics (6 atoms, 576 k-points, 90 bands, k·p interpolation between the k-points): 2.0 min on 4 vCPUs (Intel Xeon)."]}}